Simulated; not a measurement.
{"formula": "LaTe", "space_group": "Fm-3m", "property": "surface energy and work function", "of": {"face": "(1 1 0)", "termination": "LaTe, with LaTe at 2.29 Å beneath it as cut"}, "method": {"name": "r²SCAN+rVV10 on a slab", "program": "dft", "known_error": "In our r²SCAN tests, work functions were 0.2 eV too low on average and up to 0.7 (37 faces of 16 crystals), and five elements' mean surface energies within 21% of measurement; compounds' are untested."}, "notes": ["The surface stress is rough: in our test on one face of a metal, it went from 0.8 to 1.9 N/m with the mesh and the thickness.", "The cut breaks 13.5 La–Te (3.23 Å) bonds per nm², for the two new faces together.", "The slab is bare and stoichiometric. A learned potential (PET-OMat) chose its cut and starting positions, from which r²SCAN+rVV10 relaxed it. A reconstruction may have been missed, and no other thickness was tried.", "The values leave out spin–orbit coupling."], "structure": {"cell": {"a": 6.462}, "sites": [["La", "4a", 0, 0, 0], ["Te", "4b", 0.5, 0.5, 0.5]], "relaxed_in": "r²SCAN+rVV10", "starting_structure": "a measured one from the Crystallography Open Database", "slab": {"atoms": 14, "thickness_A": 16.0, "surface_cell": {"a": 4.57, "b": 6.46, "gamma": 90.0}}}, "values": {"surface_energy_J_per_m2": 0.91, "work_function_eV": 2.74, "tensile_surface_stress_averaged_over_directions_N_per_m": 0.8, "outer_atoms_move_out_from_slab_middle_A": {"La": -0.27, "Te": 0.12}}, "ground_state": {"method": "r²SCAN+rVV10", "program": "dft", "energy_above_hull_meV_per_atom": 0, "magnetic_order": "none"}, "notes_on_the_results": {"notes": ["Another cut of this face gives 0.83 J/m²."]}, "run_times": {"this_property": ["The learned potential PET-OMat, first guess at the structure, which DFT may not use (2 atoms): 12 s on 4 vCPUs (AMD EPYC).", "The learned potential PET-OMat, screening and relaxations of candidate slabs, 3 runs (at most 112 atoms): from 23 s (1 face) to 39 s (8 faces) on 16 vCPUs, summing to 85 s.", "r²SCAN+rVV10 relaxation in a fixed cell (10 atoms, 64 k-points, cell with vacuum, 4 steps): 39 s on 4 vCPUs (Intel Xeon Platinum 8488C).", "r²SCAN+rVV10 relaxation in a fixed cell, 5 runs (cell with vacuum): from 10 s (8 atoms, 64 k-points, 5 steps) to 45 s (28 atoms, 24 k-points, 4 steps) on 16 vCPUs, summing to 2.1 min.", "r²SCAN+rVV10 single point, 7 runs: from 25 s (2 atoms, 2,592 k-points) to 1.8 min (4 atoms, 1,566 k-points) on 4 vCPUs (Intel Xeon), summing to 6.3 min.", "r²SCAN+rVV10 single point, 4 runs (cell with vacuum): from 13 s (14 atoms, 108 k-points) to 45 s (28 atoms, 54 k-points) on 16 vCPUs, summing to 1.7 min.", "Together these used 1.9 vCPU-hours.", "These runs were for 6 cuts of its faces together."]}}